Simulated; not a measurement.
{"formula": "CaZnGe2O6", "space_group": "C2/c", "property": "point defect", "of": {"defect": "Ge on Zn's site"}, "method": {"name": "HSE06 supercell at one k-point, with the atoms held where r²SCAN left them after a search in PBEsol, and corrected for its size", "program": "VASP 6.6.1, with our DFT code for the band gap and the permittivities, and pydefect 0.10.1 for the correction"}, "notes": ["Charges from +2 to 0 were calculated, in a supercell of 80 atoms whose images lie 10.2 Å apart. There, at one mean-value k-point, away from Γ, VASP relaxed eleven defect structures with PBEsol, and then, with r²SCAN, the best at each charge that the defect held. A relaxation stops, often at its first step in the second functional, once it is predicted to gain under 4 meV more in the first or 8 meV in the second, and that gain is counted. One that runs out of steps may have up to 50 meV left. The size correction (after Kumagai and Oba) uses a static permittivity of 9.9 to 10.4 by axis.", "Only the nearest neighbours are listed, so longer bonds may be left out.", "The remaining notes are on the crystal's structure and ground state.", "The gap in r²SCAN is typically 20 to 30% too narrow, by our tests."], "caution": "Some of these results are doubtful; see the notes after them.", "structure": {"cell": {"a": 10.173, "b": 8.958, "c": 5.434, "beta": 105.26}, "sites": [["Ca", "4e", 0, 0.1956, 0.25], ["Zn", "4e", 0, 0.5916, 0.25], ["Ge", "8f", 0.2157, 0.0986, 0.7732], ["O", "8f", 0.1085, 0.4076, 0.1343], ["O", "8f", 0.1372, 0.2631, 0.6564], ["O", "8f", 0.1413, 0.0294, 0.0153]], "relaxed_in": "r²SCAN", "starting_structure": "a measured one from the Crystallography Open Database"}, "values": {"host_band_gap_eV": 4.5, "stable_charges": null, "transition_levels": [{"charges": "+2/0", "above_valence_band_eV": null, "below_conduction_band_eV": null}]}, "ground_state": {"method": "r²SCAN", "program": "our DFT code", "energy_above_hull_meV_per_atom": 10, "magnetic_order": "none"}, "notes_on_the_results": {"notes": ["VASP then ran HSE06 on four of the defect's structures and on the perfect cell, with the atoms held. Those are the states that were stable in r²SCAN or might become so, and the hybrid hasn't tested any other charge. The valence-band top is the perfect cell's highest level, moved by r²SCAN's step from its k-point to the true top, and the gap of 4.5 eV is HSE06's by our DFT code.", "As the Fermi level rises through the gap, the defect's charge seems to go from +2 to 0. (+2/0) isn't settled: at a charge of +1, the study in r²SCAN, with self-interaction taken out, traps its electron, and the hybrid binds it less than that study does, and by under 0.6 eV if at all, on a structure from that study. Whatever that state's energy, the charges +2 and 0 cross 3.63 eV above the valence-band top and 0.87 eV below the conduction-band bottom. The charge of 0 may not be stable at all, since the state at a charge of +1 may lie lower. No negative state was found to be stable in the gap.", "Counting from the valence-band top, the study from r²SCAN's energies, in the same gap, has (+2/+1) at 3.49 eV; (+1/0) unsettled at 3.74 eV. That study's energy at a charge of +1 isn't plain r²SCAN's, whose self-interaction tends to spread a carrier. The trapped electron's energy is taken from its orbital, as calculated in the same structure without that carrier. Not all of that study's levels are settled.", "At a charge of +2, it has 6 O at 1.89 to 1.96 Å, where Zn had 6 O at 2.07 to 2.17 Å. At a charge of 0, it has 6 O at 2.10 to 2.36 Å, where Zn had 6 O at 2.07 to 2.17 Å.", "With self-interaction taken out, the study in r²SCAN traps an electron 1.01 eV from the conduction-band bottom, at a charge of +1. Methods can differ by half an eV or more on such a carrier, even on one structure.", "No run was made at a negative charge, since the search stops where PBEsol shows no level of the defect's own for more electrons, so such a state isn't ruled out.", "These further numbers aren't settled. A state at a charge of +1 isn't counted, since a carrier is bound less than in r²SCAN with its self-interaction taken out. If it is counted, then by HSE06's own states, at +2, +1 and 0, the metastable (+2/+1) lies 0.60 eV below the conduction-band bottom.", "HSE06 often makes so wide a gap too narrow, by a few tenths of an eV or, in the widest, by over 2 eV, so levels may lie further from one edge or both than is given, and one just inside the true gap may be missed."], "on_the_method": {"known_error": "This sort of defect wasn't checked systematically, but donors' levels deeper than 0.1 eV were 0.3 eV from measured ones on average, and anion vacancies' 0.5 eV."}}, "run_times": {"this_property": ["Our DFT code, r²SCAN single point (20 atoms, 45 k-points): 20 s on 4 vCPUs (Intel Xeon Platinum 8488C).", "Our DFT code, HSE06 single point with band energies (20 atoms, 30 k-points, bands at 1 k-point): 74 s on 16 vCPUs (Intel Xeon).", "Our DFT code, r²SCAN single point with band energies (20 atoms, 90 k-points, bands at 4 k-points): 11 s on 4 vCPUs (AMD EPYC).", "Our DFT code, r²SCAN DFPT Γ-point phonons, permittivity and Born charges with their ground state (20 atoms, 45 k-points, further k-points of its own for the field's response): 44 s on 16 vCPUs (AMD EPYC).", "pydefect, finite-size charge corrections, 16 runs: 1 to 5 s each on 4 vCPUs (AMD EPYC), summing to 41 s.", "Its runs, timed or not, include those on the perfect crystal, and the semilocal search for the defect's structures."]}}